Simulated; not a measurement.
{"material": "amorphous P₀.₅Ti₀.₅O₁.₉₃N₀.₂₁ on GaN", "family": "amorphous insulators on GaN and silicon carbide", "design": {"channel": "GaN", "host": "Ti", "guest": "P", "share": 0.5, "nitrogen": 0.1}, "what": "one cell of amorphous P₀.₅Ti₀.₅O₁.₉₃N₀.₂₁", "formula": "Ti17N7O66P17", "method": "Quenched from the melt with the learned potential PET-MAD, which also gave the vibrations, and relaxed with its cell in r²SCAN (our DFT code). The gap with vibrations is from one snapshot, so its difference from the gap at rest is noisy. A gap is at Γ. It passes over one filled level for every 20 anions, and up to as many empty ones that are spread over fewer than ten atoms. The optical permittivity is from r²SCAN in VASP.", "check_against_measurements": {"summary": "Barriers for holes were compared with 18 photoemission values from three groups, mostly of simple oxides on GaN. A change of insulator within one group's values was 0.63 eV off, against 1.03 eV for predicting no change, but among the metal oxides alone it was hardly better than predicting no change. Barriers for electrons failed the same check (1.6 eV off, no better than no change), and oxynitrides, the interface's own dipole and the other properties are unchecked.", "properties": {"barrier for holes": {"bar": "missed, with an error in a change of 0.63 eV, where 0.5 was allowed and predicting no change gives 1.03", "least_change_taken_as_resolved": "0.65 eV"}}, "failed": {"barrier for electrons": "an error in a change of 1.63 eV, against a bar of 0.50 and 1.60 for predicting no change"}}, "known_limit": "Against 12 measured cases on GaN and SiC, ten of this method's conduction edges were within about 0.8 eV, as often high as low. MgO's was about 3 eV too low, and that of an oxide of Al and Ti 1.5 eV too high. So a change in the barrier for electrons between insulators was no better than predicting none.", "caveats": ["By our own rule, a cell is partly crystallised if its cations' strongest Bragg peak is over half a perfect crystal's. Glassy ones have 0.15 to 0.4 of it, and some lie between.", "The hybrid's gaps of these glasses can miss those of real films by about 2 eV either way. Silica's is 9.9 eV against a measured 8.9 (Afanas'ev and Stesmans, 2000), and MgO's barriers on GaN are 2.3 eV for holes and 0.1 for electrons, against a measured 1.2 and 2.8 (Supardan and colleagues, 2019)."], "quench_ps": 14.4, "partly_crystallised": false, "density_g_cm3": 2.587, "optical_permittivity_zz": 3.128, "gap_ev": {"r2scan": 3.161, "hse06": 4.37, "dielectric_dependent_pbe0": 5.826, "dielectric_dependent_pbe0_with_vibrations": 5.72}, "cations": {"P": {"anions_around": 4.0, "median_bond_angstrom": 1.546}, "Ti": {"anions_around": 5.294, "median_bond_angstrom": 1.918}}, "largest_force_left_ev_angstrom": 0.065, "structure_from_learned_potential": {"lattice_angstrom": [[11.702, 0.0, 0.0], [0.0, 11.702, 0.0], [0.0, 0.0, 11.702]], "sites_fractional": [["P", 0.3235, 0.2407, 0.9571], ["O", 0.5371, 0.0905, 0.9259], ["O", 0.6612, 0.2611, 0.9798], ["P", 0.1823, 0.4422, 0.9399], ["O", 0.1913, 0.4457, 0.8092], ["O", 0.437, 0.0388, 0.7109], ["O", 0.6806, 0.4261, 0.6869], ["O", 0.3068, 0.1841, 0.8418], ["O", 0.862, 0.1756, 0.003], ["O", 0.0568, 0.4444, 0.976], ["O", 0.2639, 0.953, 0.9224], ["O", 0.1951, 0.1467, 0.3053], ["O", 0.1157, 0.7286, 0.301], ["O", 0.8289, 0.3893, 0.9939], ["Ti", 0.6083, 0.9449, 0.0097], ["P", 0.3797, 0.6638, 0.5336], ["O", 0.6848, 0.6577, 0.0008], ["O", 0.909, 0.3351, 0.4382], ["P", 0.4104, 0.961, 0.3793], ["Ti", 0.3539, 0.6331, 0.0518], ["O", 0.6582, 0.1066, 0.6423], ["P", 0.927, 0.2317, 0.7511], ["Ti", 0.8806, 0.0149, 0.9123], ["O", 0.731, 0.5134, 0.3713], ["O", 0.69, 0.7108, 0.4407], ["O", 0.2857, 0.7075, 0.6121], ["O", 0.5704, 0.2539, 0.7852], ["Ti", 0.8126, 0.0232, 0.6082], ["N", 0.8856, 0.8265, 0.9536], ["O", 0.3584, 0.5291, 0.5062], ["O", 0.7015, 0.8667, 0.1025], ["N", 0.2455, 0.3393, 0.9959], ["P", 0.9456, 0.8179, 0.5397], ["P", 0.835, 0.2376, 0.4937], ["O", 0.8355, 0.5198, 0.8014], ["Ti", 0.6715, 0.7651, 0.5948], ["O", 0.7359, 0.6771, 0.2322], ["N", 0.2187, 0.9639, 0.1661], ["O", 0.4672, 0.9358, 0.4945], ["Ti", 0.3212, 0.1685, 0.405], ["P", 0.7628, 0.5261, 0.6953], ["O", 0.478, 0.6098, 0.9439], ["P", 0.2987, 0.4116, 0.5252], ["Ti", 0.2922, 0.0911, 0.6976], ["Ti", 0.4356, 0.7083, 0.2753], ["Ti", 0.1726, 0.8096, 0.6849], ["O", 0.7181, 0.2952, 0.5173], ["P", 0.5629, 0.6974, 0.9952], ["N", 0.8034, 0.2639, 0.8117], ["O", 0.2389, 0.5547, 0.9842], ["Ti", 0.5538, 0.9801, 0.6256], ["Ti", 0.9198, 0.5223, 0.9433], ["P", 0.991, 0.7199, 0.3107], ["O", 0.0399, 0.8393, 0.7875], ["Ti", 0.3358, 0.9965, 0.0629], ["O", 0.4473, 0.0857, 0.3422], ["O", 0.8377, 0.9881, 0.7507], ["O", 0.9454, 0.9472, 0.549], ["O", 0.5002, 0.6778, 0.571], ["O", 0.8479, 0.7621, 0.6035], ["O", 0.0032, 0.6486, 0.8727], ["O", 0.9819, 0.1356, 0.817], ["O", 0.3233, 0.1519, 0.0539], ["O", 0.4806, 0.9712, 0.0989], ["N", 0.8692, 0.198, 0.6271], ["O", 0.7029, 0.92, 0.5466], ["O", 0.5056, 0.7104, 0.1165], ["O", 0.887, 0.6066, 0.0587], ["O", 0.9382, 0.7789, 0.2], ["Ti", 0.8692, 0.491, 0.4362], ["O", 0.9481, 0.5957, 0.3435], ["O", 0.3285, 0.1394, 0.5495], ["O", 0.8457, 0.5207, 0.5864], ["O", 0.0613, 0.9729, 0.2978], ["O", 0.6955, 0.6369, 0.6911], ["O", 0.3307, 0.3349, 0.4232], ["O", 0.3581, 0.7124, 0.4133], ["O", 0.4498, 0.8704, 0.2927], ["O", 0.3185, 0.7858, 0.0257], ["O", 0.9849, 0.9996, 0.0535], ["O", 0.1663, 0.4231, 0.5363], ["O", 0.1668, 0.2007, 0.6741], ["O", 0.7366, 0.0123, 0.9433], ["O", 0.5496, 0.6091, 0.3193], ["O", 0.0011, 0.3384, 0.7338], ["P", 0.2283, 0.8262, 0.9364], ["Ti", 0.1616, 0.3466, 0.685], ["O", 0.9295, 0.793, 0.4073], ["O", 0.0624, 0.768, 0.5719], ["O", 0.4548, 0.287, 0.9587], ["N", 0.2744, 0.9747, 0.3923], ["P", 0.1863, 0.0125, 0.2919], ["O", 0.5546, 0.8136, 0.9332], ["P", 0.6787, 0.6334, 0.3369], ["P", 0.0017, 0.7771, 0.8989], ["Ti", 0.6948, 0.26, 0.6798], ["P", 0.796, 0.272, 0.9519], ["N", 0.1052, 0.807, 0.9935], ["O", 0.3304, 0.3639, 0.6416], ["O", 0.8315, 0.1247, 0.4358], ["O", 0.2453, 0.7615, 0.825], ["P", 0.5566, 0.2148, 0.9076], ["O", 0.5794, 0.8463, 0.6944], ["O", 0.2182, 0.9517, 0.6733], ["Ti", 0.8064, 0.7471, 0.0822], ["Ti", 0.0543, 0.9044, 0.1393], ["O", 0.3309, 0.6201, 0.2026]]}, "structure_after_r2scan": {"lattice_angstrom": [[11.761, -0.144, 0.068], [-0.144, 11.693, 0.04], [0.068, 0.04, 11.646]], "sites_fractional": [["P", 0.3222, 0.2452, 0.9602], ["O", 0.5295, 0.0959, 0.9378], ["O", 0.6574, 0.267, 0.9822], ["P", 0.1809, 0.4426, 0.9385], ["O", 0.1914, 0.4425, 0.8072], ["O", 0.4354, 0.0408, 0.7127], ["O", 0.6844, 0.4233, 0.6867], ["O", 0.3067, 0.1864, 0.8459], ["O", 0.8537, 0.1786, 0.0079], ["O", 0.0556, 0.4478, 0.9747], ["O", 0.2759, 0.9548, 0.9165], ["O", 0.205, 0.141, 0.3021], ["O", 0.1166, 0.7271, 0.3064], ["O", 0.8277, 0.3927, 0.9944], ["Ti", 0.6116, 0.9496, 0.0196], ["P", 0.3776, 0.6597, 0.5354], ["O", 0.6859, 0.6655, 0.998], ["O", 0.9062, 0.333, 0.4349], ["P", 0.413, 0.9557, 0.3821], ["Ti", 0.3551, 0.6336, 0.0476], ["O", 0.6574, 0.1015, 0.6459], ["P", 0.9221, 0.2331, 0.7511], ["Ti", 0.8782, 0.02, 0.9136], ["O", 0.7272, 0.5113, 0.3707], ["O", 0.6887, 0.7078, 0.442], ["O", 0.2814, 0.7008, 0.6118], ["O", 0.5691, 0.252, 0.787], ["Ti", 0.8105, 0.0206, 0.6071], ["N", 0.8899, 0.8314, 0.9569], ["O", 0.3608, 0.524, 0.5117], ["O", 0.7068, 0.8708, 0.107], ["N", 0.2418, 0.341, 0.9975], ["P", 0.9427, 0.8188, 0.5389], ["P", 0.8318, 0.235, 0.4927], ["O", 0.8394, 0.5233, 0.7975], ["Ti", 0.6665, 0.7631, 0.5968], ["O", 0.7364, 0.6779, 0.2328], ["N", 0.2223, 0.9634, 0.1578], ["O", 0.4622, 0.9309, 0.5008], ["Ti", 0.3278, 0.1656, 0.4028], ["P", 0.7642, 0.5268, 0.6935], ["O", 0.4808, 0.6177, 0.9399], ["P", 0.3041, 0.4032, 0.5266], ["Ti", 0.2917, 0.0895, 0.7], ["Ti", 0.4362, 0.7054, 0.2757], ["Ti", 0.1713, 0.8073, 0.6806], ["O", 0.7152, 0.2893, 0.5161], ["P", 0.5651, 0.7043, 0.9945], ["N", 0.8011, 0.2649, 0.8137], ["O", 0.2401, 0.556, 0.9794], ["Ti", 0.551, 0.9762, 0.6305], ["Ti", 0.9207, 0.5264, 0.942], ["P", 0.9924, 0.7207, 0.3109], ["O", 0.0405, 0.8437, 0.7838], ["Ti", 0.3427, 0.0035, 0.0582], ["O", 0.4538, 0.0817, 0.3482], ["O", 0.8376, 0.9869, 0.7502], ["O", 0.9439, 0.9484, 0.5457], ["O", 0.4969, 0.6792, 0.5728], ["O", 0.8437, 0.764, 0.6043], ["O", 0.0055, 0.6549, 0.8744], ["O", 0.9758, 0.1385, 0.8193], ["O", 0.3258, 0.1588, 0.0604], ["O", 0.4807, 0.9715, 0.1072], ["N", 0.8645, 0.1985, 0.6276], ["O", 0.6988, 0.9172, 0.5472], ["O", 0.508, 0.7134, 0.1162], ["O", 0.8838, 0.6095, 0.0571], ["O", 0.9431, 0.7794, 0.1991], ["Ti", 0.8655, 0.4888, 0.4316], ["O", 0.9445, 0.5949, 0.3395], ["O", 0.3216, 0.1344, 0.5483], ["O", 0.8449, 0.5238, 0.5815], ["O", 0.067, 0.9701, 0.2919], ["O", 0.6935, 0.6336, 0.6913], ["O", 0.342, 0.3308, 0.4239], ["O", 0.3571, 0.7047, 0.4132], ["O", 0.4583, 0.8662, 0.2978], ["O", 0.3188, 0.7848, 0.0224], ["O", 0.9858, 0.0111, 0.0501], ["O", 0.1722, 0.4096, 0.5339], ["O", 0.1634, 0.192, 0.6818], ["O", 0.7318, 0.0161, 0.9369], ["O", 0.549, 0.6066, 0.318], ["O", 0.0006, 0.3376, 0.7298], ["P", 0.233, 0.8294, 0.933], ["Ti", 0.1618, 0.3387, 0.6862], ["O", 0.9274, 0.791, 0.4064], ["O", 0.0578, 0.7692, 0.5704], ["O", 0.4533, 0.2956, 0.9585], ["N", 0.2774, 0.9653, 0.3866], ["P", 0.1931, 0.0068, 0.2869], ["O", 0.5587, 0.823, 0.936], ["P", 0.6771, 0.6318, 0.3377], ["P", 0.0044, 0.7838, 0.8981], ["Ti", 0.694, 0.2571, 0.6811], ["P", 0.7923, 0.2752, 0.9543], ["N", 0.1082, 0.8174, 0.9902], ["O", 0.3323, 0.3545, 0.6436], ["O", 0.8275, 0.121, 0.4372], ["O", 0.2434, 0.763, 0.8221], ["P", 0.5526, 0.2193, 0.9118], ["O", 0.5761, 0.8429, 0.6997], ["O", 0.2198, 0.9485, 0.6684], ["Ti", 0.807, 0.7495, 0.0844], ["Ti", 0.0516, 0.9105, 0.131], ["O", 0.3323, 0.618, 0.199]]}, "run_times": ["r²SCAN and HSE06 on the channel's crystal in our DFT code (4 atoms): 11 s on 16 vCPUs (Intel Xeon).", "melt, quench and vibrations of the glass with PET-MAD, 6 runs (107 atoms): 1,979 to 2,459 s each on 4 vCPUs (AMD EPYC).", "r²SCAN relaxation of the glass in our DFT code, 6 runs (107 atoms): 301 to 857 s each on 16 vCPUs (Intel Xeon).", "levels of the glass in our DFT code, once with HSE06 and twice with dielectric-dependent PBE0, 6 runs (107 atoms): 351 to 871 s each on 16 vCPUs (Intel Xeon).", "melt and quench of the insulator on the channel with PET-MAD, 10 runs (290 atoms): 789 to 1,749 s each on 16 vCPUs (AMD EPYC, Intel Xeon).", "r²SCAN relaxation of the stack in our DFT code, 10 runs (380 atoms): 482 to 1,601 s each on 16 vCPUs (Intel Xeon)."]}